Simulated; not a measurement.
{"formula": "YAgZn2", "space_group": "Fm-3m", "property": "optical response and colour of a metal", "method": {"name": "r²SCAN", "program": "dft", "known_error": "In our tests on 21 metals, its reflectance near 633 nm missed the measured one by 4 percentage points in the median, but by 19 to 28 in copper, TiN and AuAl₂, and in an earlier test by 38 in VN."}, "notes": ["The spectrum is that of independent particles, without local fields or spin–orbit coupling. The free electrons' damping isn't calculated, but taken as 0.1 eV. The transitions between bands are smeared by 0.1 eV, and their lifetimes, which would smooth peaks and dips, are left out.", "A reflectance is a flat surface's at normal incidence, and the colour is that of its mirror reflection in daylight. They and ε are means over polarisations. The film is free-standing and has that mean ε, and the sunlight is AM1.5G. The sphere is far smaller than the wavelength, and a value for a range is a mean over photon energy. The dip is the lowest clear local minimum from 390 to 750 nm, and its place is only rough.", "r²SCAN puts the filled d bands of Ag too high, so any transitions from them begin too low, in a true metal by some tenths of an eV.", "The lowest plasmon is taken as the first energy at which ε₁ rises through zero with an ε₂ under 2, or under 5 if that zero is sharp. The strongest peak of energy loss can lie far higher. Over 8 eV ε₁ often grazes zero, so the plasmon can be many eV wide, and another zero could have counted. Its energy hasn't been tested against measurement."], "values": {"unscreened_plasma_energy_of_free_electrons_eV": 4.84, "lowest_plasmon_eV": 12.46, "interband_onset_eV": null, "reflectance_percent": {"450 nm": 39, "550 nm": 45, "633 nm": 61, "650 nm": 60}, "permittivity_at_633_nm": {"ε1": -7.4, "ε2": 15}, "dip_in_reflectance": {"wavelength_nm": 400, "reflectance_percent": 37}, "interband_ε2": {"0.5 eV": 20, "0.75 eV": 29, "1 eV": 30, "1.25 eV": 25, "1.5 eV": 21, "2 eV": 13, "3 eV": 9.9, "5 eV": 7.1}, "plasmonic_quality_−ε1/ε2_at_633_nm": 0.48, "colour_CIELAB": {"L*": 75, "a*": 10, "b*": 10, "C*": 14}, "sunlight_absorbed_by_an_opaque_piece_percent": 43, "daylight_through_a_10_nm_film_percent": 39, "absorption_of_a_small_sphere_in_water_um2_per_um3": {"400 to 700 nm": 21, "700 to 1350 nm": 6.0}, "mean_interband_ε2_from_800_to_2500_nm": 26}, "structure": {"cell": {"a": 6.639}, "sites": [["Y", "4a", 0, 0, 0], ["Ag", "4b", 0.5, 0.5, 0.5], ["Zn", "8c", 0.25, 0.25, 0.25]], "relaxed_in": "r²SCAN", "starting_structure": "a calculated one from the Alexandria database"}, "ground_state": {"method": "r²SCAN", "program": "dft", "energy_above_hull_meV_per_atom": 80, "magnetic_order": "none"}, "notes_on_the_results": {"notes": ["The mean ε₁ first rises through zero at 2.35 eV, but with an ε₂ of 9.2 that is too damped to count as a plasmon. The lowest zero that is sharp, or has little loss, is the plasmon at 12.46 eV.", "Up to 8 eV, the mean ε₂ of the transitions between bands has local peaks of 32 at 0.9 eV and 16 at 3.4 eV. It is already over 1 at 0.3 eV, the lowest energy that is looked at, so no onset is given. A clear window, in which it stays under 1 just above the plasmon, is looked for only where the plasmon lies under 5 eV.", "Between 0.5 and 5 eV, a small sphere of it in water absorbs with its most prominent peak at 2.24 eV, where its cross-section for each volume is 26 μm² per μm³ and ε is −2.1 + 9.0i. By 5 eV that cross-section has risen further, to 71. The sphere's plasmon needs ε₁ near −3.5 and a small ε₂."]}, "run_times": {"this_property": ["r²SCAN single point with independent-particle optics (4 atoms, 9×9×9 k-mesh, 56 bands, k·p interpolation between the k-points): 31 s on 4 vCPUs (Intel Xeon)."]}}